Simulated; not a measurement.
{"formula": "CsTi2Cl7", "space_group": "P2/c", "property": "band gap", "method": {"name": "HSE06, without phonons or spin–orbit coupling", "program": "dft", "known_error": "In our tests on 44 magnetic insulators of 3d metals, HSE06 missed the measured gap, mostly an edge of absorption, by 0.7 eV on average, and was usually too wide."}, "notes": ["Whether the gap is direct is judged in the zone of the magnetic cell, which is twice as large as the crystal's primitive cell and folds its bands.", "Excitations within a partly filled d shell can absorb light far below this gap.", "The remaining notes are on the crystal's structure and ground state.", "r²SCAN+U+rVV10 can choose the wrong magnetic order, or give one to a crystal that really has none.", "A U can give moments to a compound with one d electron that really has none, as it does the metal SrVO₃, and VO₂, whose ions really pair."], "values": {"band_gap_eV": 2.86, "gap_type": "indirect, but nearly direct", "least_direct_gap_eV": 2.87, "sizes_of_the_largest_moments_within_atomic_spheres_μB": {"Ti": 0.79}}, "structure": {"cell": {"a": 6.916, "b": 6.232, "c": 12.014, "beta": 92.28}, "sites": [["Cs", "2e", 0, 0.1239, 0.25], ["Ti", "4g", 0.4281, 0.2593, 0.5683], ["Cl", "2f", 0.5, 0.9217, 0.25], ["Cl", "4g", 0.1356, 0.377, 0.6237], ["Cl", "4g", 0.2746, 0.0821, 0.9972], ["Cl", "4g", 0.383, 0.4245, 0.3822]], "relaxed_in": "r²SCAN+U+rVV10 (U = 1.4 eV on Ti)", "starting_structure": "a measured one from the Crystallography Open Database"}, "ground_state": {"method": "r²SCAN+U+rVV10", "program": "dft", "energy_above_hull_meV_per_atom": 0, "band_gap_eV": 1.92, "magnetic_order": "antiferromagnetic", "kind_of_order_is_decided_in_this_method": false}, "run_times": {"this_property": ["HSE06 single point with band energies (40 atoms, 9 k-points, bands at 6 k-points, spin-polarised): 2.0 min on 32 vCPUs (AMD EPYC)."]}}